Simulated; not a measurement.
{"formula": "CaYNi2Si4", "space_group": "Amm2", "property": "relaxed structure and formation energy", "method": {"name": "r²SCAN", "program": "dft", "known_error": "On alloys and other crystals with few anions or none in our tests, it missed measured formation enthalpies by 0.05 eV per atom and volumes by 1.5% on average. Its competing phases and elements may have used any of our builds. Put on one zero, their energies agreed within 0.13 meV per atom in nine of ten, but about one magnetic run in fifty ended in another state."}, "notes": ["A learned potential took the relaxation's first steps, and DFT finished it. No distortion of lower symmetry was looked for, except any that an order of spins or orbitals brings, so the crystal may be unstable against one.", "The hull is built from a list of measured and predicted phases of these elements, in the same method. Most of those were relaxed by a learned potential and then loosely by DFT, which in a few left the potential's cell as it was.", "In our tests the cohesive energies of 22 transition metals missed by 0.4 eV per atom on average, and a compound carries its elements' errors in proportion.", "The states at the Fermi level are averaged over about 0.1 eV.", "A label such as Ni1 counts that element's sites, in the structure's order.", "Our list of phases has no other structure of this formula, so none was compared."], "values": {"formation_energy_eV_per_atom": -0.743, "energy_above_hull_meV_per_atom": 0, "cohesive_energy_eV_per_atom": 5.02, "band_gap_eV": 0.0, "states_at_fermi_level_per_eV_per_atom": 0.33, "unenhanced_sommerfeld_coefficient_mJ_per_K2_per_mol_of_atoms": 0.78, "density_g_per_cm3": 4.54, "volume_Å3_per_atom": 16.4, "magnetic_order": "none", "dimensions_of_bonding": 3, "is_polar": true, "nearest_neighbours_Å": {"Ni–Si": 2.24, "Ca–Si": 3.02, "Y–Ni": 3.03}, "neighbours": {"Ca": "10 Si at 3.02 to 3.17 Å and 4 Ni at 3.06 Å", "Y": "4 Ni at 3.03 Å and 10 Si at 3.03 to 3.20 Å", "Ni1": "5 Si (1 at 2.24, 2 at 2.31 and 2 at 2.35 Å) and 4 Y at 3.03 Å", "Ni2": "5 Si (2 at 2.29, 1 at 2.30 and 2 at 2.33 Å) and 4 Ca at 3.06 Å", "Si1 and Si4": "4 Ni at 2.29 to 2.35 Å, 4 Si at 2.81 Å, 2 Y at 3.05 to 3.08 Å and 2 Ca at 3.09 to 3.13 Å", "Si2": "1 Ni at 2.24 Å, 2 Si at 2.39 Å, 4 Y at 3.03 Å and 2 Ca at 3.17 Å", "Si3": "1 Ni at 2.30 Å, 2 Si at 2.39 Å, 4 Ca at 3.02 Å and 2 Y at 3.20 Å"}, "shortest_distances_of_other_pairs_Å": {"Ni–Ni": 3.69, "Ca–Ca": 3.93, "Y–Y": 3.93}, "lowest_mixture_of_other_formulas": [{"formula": "CaNiSi2", "space_group": "Cmcm", "share_of_atoms": 0.5, "formation_energy_eV_per_atom": -0.613, "structure_is_by_analogy": true}, {"formula": "YNiSi2", "space_group": "Cmcm", "share_of_atoms": 0.5, "formation_energy_eV_per_atom": -0.872, "structure_is_from": "the Materials Project"}], "energy_above_that_mixture_meV_per_atom": 0}, "structure": {"cell": {"a": 3.926, "b": 4.029, "c": 16.588}, "sites": [["Ca", "2a", 0, 0, 0], ["Y", "2b", 0.5, 0, 0.2155], ["Ni", "2a", 0, 0, 0.7829], ["Ni", "2b", 0.5, 0, 0.4273], ["Si", "2a", 0, 0, 0.3559], ["Si", "2a", 0, 0, 0.6477], ["Si", "2b", 0.5, 0, 0.566], ["Si", "2b", 0.5, 0, 0.8563]], "relaxed_in": "r²SCAN", "before_relaxation": {"source": "a calculated one from the Open Quantum Materials Database", "space_group": "Amm2", "cell": {"a": 3.943, "b": 4.038, "c": 16.677}, "sites": [["Ca", "2a", 0, 0, 0], ["Y", "2b", 0.5, 0, 0.214], ["Ni", "2a", 0, 0, 0.7823], ["Ni", "2b", 0.5, 0, 0.4269], ["Si", "2a", 0, 0, 0.3549], ["Si", "2a", 0, 0, 0.6469], ["Si", "2b", 0.5, 0, 0.5657], ["Si", "2b", 0.5, 0, 0.8554]]}}, "notes_on_the_results": {"notes": ["The formation energy is relative to fcc Ca, hcp Y (ferromagnetic in r²SCAN, unlike the real metal; the moments lower that metal by about 40 meV per Y atom), ferromagnetic fcc Ni and diamond Si.", "No lower state came from starting with parallel or opposed spins."]}, "run_times": {"relaxation_and_ground_state": ["The learned potential PET-OMat, first guess at the structure, which DFT may not use (8 atoms): 11 s on 4 vCPUs (Intel Xeon).", "r²SCAN single point, 10 runs (8 atoms): from 8 s (64 k-points, spin-polarised) to 29 s (672 k-points) on 4 vCPUs (AMD EPYC), summing to 2.5 min.", "r²SCAN single point, 4 runs (16 atoms, spin-polarised, light settings): from 16 s (140 k-points) to 28 s (192 k-points) on 16 vCPUs (AMD EPYC), summing to 83 s.", "r²SCAN relaxation, 2 runs (8 atoms, 5 steps): 11 s (270 k-points) and 20 s (672 k-points) on 16 vCPUs (AMD EPYC).", "r²SCAN single point with band energies (8 atoms, 360 k-points, bands at 286 k-points): 11 s on 16 vCPUs (AMD EPYC).", "Together these used 44 vCPU-minutes."]}}